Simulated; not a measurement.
{"material": "amorphous As₁₃Te₅₆S₃₁", "nominal_atomic_percent": {"As": 13.0, "S": 31.0, "Te": 56.0}, "how_its_cells_were_made": "A learned potential (a NEP) cooled 6 melts of about 100 atoms (starting temperature 1200 K) at 0.7 K/ps, under 0.3 GPa, and another, PET-MAD, annealed them. VASP, in r²SCAN+rVV10 without spin, then relaxed each glass's atoms and volume at 0 K. The melts were cooled under a load, which was chosen to bring six trial glasses near their measured densities. So fast a quench leaves more disorder than a real glass has, and the composition may really crystallise or unmix.", "cell": "Number 4 of 6. One cell's values scatter about the glass's.", "atoms_in_the_cell": {"As": 14, "S": 32, "Te": 58}, "structure": {"method": "A learned potential's quench, last relaxed in r²SCAN+rVV10 by our DFT code.", "cubic_cell_side_angstrom": 14.791, "positions_angstrom": {"As": [[10.48, 4.46, 7.23], [9.42, 1.5, 10.61], [8.82, 13.9, 3.69], [7.67, 10.86, 3.55], [6.68, 13.89, 6.52], [8.7, 4.53, 11.54], [0.8, 1.03, 0.97], [13.67, 7.59, 12.13], [7.22, 5.25, 14.56], [8.94, 12.15, 9.08], [13.12, 6.32, 6.93], [11.34, 6.84, 9.7], [7.01, 8.32, 1.12], [3.98, 9.19, 1.85]], "S": [[5.11, 7.33, 2.25], [13.71, 7.74, 5.21], [13.51, 3.54, 2.3], [13.97, 4.94, 0.85], [7.06, 13.1, 2.5], [5.78, 10.24, 0.92], [7.76, 14.04, 8.53], [12.16, 4.68, 5.7], [7.9, 0.5, 5.22], [11.67, 4.59, 9.18], [6.7, 7.46, 13.86], [10.3, 2.13, 7.22], [7.49, 10.44, 8.93], [8.49, 12.9, 11.24], [2.69, 6.66, 6.39], [11.18, 7.47, 7.49], [2.97, 8.77, 14.58], [12.13, 5.97, 12.47], [9.45, 5.33, 14.36], [10.19, 2.25, 3.88], [10.16, 2.87, 12.22], [2.33, 7.0, 4.4], [13.49, 7.57, 9.83], [10.74, 7.55, 2.04], [12.35, 9.34, 12.7], [2.14, 14.25, 1.58], [5.67, 10.73, 4.65], [11.19, 1.68, 8.99], [6.73, 4.18, 12.64], [4.08, 1.42, 11.04], [8.95, 12.02, 5.04], [8.03, 3.2, 9.79]], "Te": [[14.46, 2.02, 10.69], [1.1, 2.72, 3.04], [11.55, 1.24, 14.78], [4.25, 5.69, 9.52], [1.8, 3.51, 9.84], [14.31, 3.8, 13.47], [9.03, 0.15, 0.07], [5.85, 7.72, 6.0], [6.89, 7.18, 10.31], [8.94, 6.04, 3.62], [4.48, 11.55, 7.78], [5.01, 1.53, 0.49], [10.38, 12.46, 12.64], [12.77, 14.46, 1.96], [10.53, 11.58, 1.34], [7.03, 5.82, 7.68], [1.11, 3.82, 7.1], [1.46, 13.73, 13.18], [0.14, 6.0, 4.05], [5.39, 1.36, 7.08], [12.05, 13.8, 8.98], [14.62, 1.39, 7.04], [6.08, 0.46, 11.97], [1.18, 0.25, 4.87], [4.43, 12.54, 3.52], [4.24, 1.64, 3.16], [0.64, 10.89, 10.2], [0.66, 13.98, 10.53], [3.25, 8.97, 11.59], [4.89, 4.21, 3.93], [4.34, 8.68, 8.82], [4.02, 12.48, 10.3], [3.41, 4.86, 0.55], [1.27, 12.42, 6.5], [1.54, 6.96, 0.44], [8.9, 10.21, 14.37], [2.26, 6.3, 11.39], [8.92, 9.12, 10.6], [5.35, 13.23, 13.71], [13.92, 12.5, 14.12], [12.67, 11.01, 9.6], [7.4, 4.08, 5.09], [1.71, 8.55, 7.72], [0.45, 11.62, 1.73], [11.95, 14.61, 11.66], [10.46, 7.79, 13.35], [2.18, 2.8, 13.87], [12.35, 1.3, 4.26], [13.37, 12.69, 5.67], [12.33, 10.45, 6.88], [11.56, 9.47, 3.02], [7.77, 2.43, 1.27], [8.35, 8.66, 5.33], [2.24, 10.91, 4.35], [3.45, 0.51, 8.82], [14.19, 9.11, 1.9], [5.66, 10.96, 11.99], [10.23, 3.9, 1.99]]}}, "density": {"method": "The volume that VASP's r²SCAN+rVV10 gave after the learned potential's quench.", "known_error": "It was about 4% under the measured density in 32 chalcogenide glasses and films.", "g_per_cm3": 4.86}, "thermal_conductivity": {"method": "Calculated by the harmonic theory of Allen and Feldman, in r²SCAN+rVV10 without spin, by our plane-wave PAW DFT code. That relaxed the cell's atoms again at its volume, to 0.003 eV/Å, and found its force constants by perturbation theory, at 300 eV and Γ. They were interpolated to 4×4×4 wavevectors. The long-ranged forces of the Born charges are left out in this cell, where the filled and empty levels at that k-point, which may be a defect's, lie within 0.5 eV, and the levels there are smeared by 0.05 eV. A mode's diffusivity sums its couplings to the others by the heat flux, and we gave that sum's delta function a Gaussian's standard deviation of 0.33 meV, which is four spacings of the lower half of the modes. The modes have Bose–Einstein statistics, and the structure is frozen at every temperature. Anharmonicity, the long free paths of sound waves, any electrons' heat and a film's interfaces are left out.", "known_error": "It usually reads low, and it failed its check on changes. For about 35 chalcogenide glasses and films at room temperature, it gave a median of about 0.75 of the measured value, and 0.6 to 1.15 for eight in ten. Most bulk selenides read about 0.7, as did Ge₂Sb₂Te₅, the best-measured film, while one laboratory's films and two Te-rich glasses mostly read high. It followed the changes among bulk Ge–Ga–Se glasses, but among like tellurides it did worse than assuming none. Other temperatures are unchecked, and many such glasses soften or crystallise below 600 K.", "at_300_k_w_per_m_k": 0.138, "along_x_y_and_z_at_300_k_w_per_m_k": [0.119, 0.157, 0.137], "by_temperature_w_per_m_k": {"100 K": 0.129, "150 K": 0.134, "200 K": 0.136, "250 K": 0.137, "300 K": 0.138, "400 K": 0.139, "500 K": 0.139, "600 K": 0.139}}, "run_times": ["r²SCAN+rVV10 relaxation, perturbation theory and Allen–Feldman sums in our DFT code (104 atoms): 1,162 s on 16 vCPUs (AMD EPYC)."]}